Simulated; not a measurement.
{"formula": "Ba5Re3O15Cl", "space_group": "P6_3cm", "property": "elastic stiffness", "method": {"name": "r²SCAN, from the stresses under strains of about 1% with the atoms relaxed, at 0 K", "program": "dft", "known_error": "In our tests of r²SCAN on semiconductors and insulators without moments, the bulk modulus was typically 6% from the measured one (167 crystals), and the shear modulus 4%, mostly too high (57)."}, "notes": ["The constants are the independent ones, in Voigt's notation, with x along a and y in the plane of a and b.", "The first three moduli are a polycrystal's, as Hill's means of Reuss's and Voigt's bounds, and they give the sound speeds and the Debye temperature. The hydrostatic bulk modulus is a single crystal's, in the limit of zero pressure. The minimum conductivity is Cahill's estimate of what vibrations alone would carry in the same solid fully disordered, at high temperature, and isn't the crystal's.", "An elastically stable crystal can still have unstable vibrations.", "The values leave out spin–orbit coupling.", "The remaining notes are on the crystal's structure and ground state.", "The gap in r²SCAN is typically 20 to 30% too narrow, by our tests."], "structure": {"cell": {"a": 10.963, "c": 7.811}, "sites": [["Ba", "4b", "1/3", "2/3", 0], ["Ba", "6c", 0.2632, 0, 0.2396], ["Re", "6c", 0.3916, 0, 0.7946], ["O", "6c", 0.2965, 0, 0.6165], ["O", "12d", 0.1304, 0.5527, 0.2551], ["O", "12d", 0.1316, 0.3897, 0.9353], ["Cl", "2a", 0, 0, 0.4565]], "relaxed_in": "r²SCAN", "starting_structure": "a calculated one from the Materials Project"}, "values": {"bulk_modulus_GPa": 57.9, "shear_modulus_GPa": 24.0, "young_modulus_GPa": 63.3, "poisson_ratio": 0.32, "elastically_stable": true, "elastic_constants_GPa": {"C11": 94.5, "C12": 41.2, "C13": 40.9, "C33": 86.3, "C44": 21.7}, "density_g_per_cm3": 6.21, "hydrostatic_bulk_modulus_GPa": 57.8, "bulk_modulus_bounds_GPa": [57.8, 57.9], "shear_modulus_bounds_GPa": [23.9, 24.2], "universal_anisotropy_index": 0.05, "bulk_over_shear_modulus": 2.41, "young_moduli_along_x_y_z_GPa": [68.8, 68.8, 61.6], "linear_compressibilities_along_x_y_z_per_TPa": [5.43, 5.43, 6.44], "longitudinal_sound_speed_km_per_s": 3.8, "transverse_sound_speed_km_per_s": 1.97, "mean_sound_speed_km_per_s": 2.2, "debye_temperature_K": 255, "minimum_lattice_thermal_conductivity_W_per_m_K": 0.65}, "ground_state": {"method": "r²SCAN", "program": "dft", "energy_above_hull_meV_per_atom": 0, "magnetic_order": "none"}, "run_times": {"this_property": ["r²SCAN relaxation in a fixed cell for the elastic constants, 5 runs (48 atoms, 36 k-points): from 31 s (3 steps) to 94 s (6 steps) on 16 vCPUs (AMD EPYC), summing to 5.4 min."]}}